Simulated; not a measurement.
{"material": "amorphous SiO₂/largely crystalline HfO₂ with an oxide layer of 75% Mg and 25% Ta", "family": "dipole layers between amorphous silica and largely crystalline hafnia", "design": {"dopant": "Mg", "codopant": "Ta", "share": 25}, "added_cations_1e14_per_cm2": {"Mg": 5.44, "Ta": 1.81}, "method": "Learned potentials made this structure. NEP89 quenched the two films, and PET-MAD relaxed them, and then, with every mass set to 25 u, melted the middle of the stack at 5000 K, held it at 3200 K for 4.5 ps, cooled it to 1400 K in 9 ps and then to 100 K, and relaxed it. r²SCAN at 500 eV (PAW, Γ point, dipole correction) then relaxed it for up to 12 steps, towards 0.12 eV/Å. Atoms tagged 0 stayed where the potentials put them, and those tagged 2 moved as one body. The undoped stacks' and crystalline oxides' values were calculated beforehand in the DFT code, with the same PAW files. A threshold shift is the vacuum step of a blank, which is the same stack with a layer of HfO₂, less this stack's.", "check_against_measurements": "This method missed its check: for six elements, differences between mean shifts were 0.32 V off, where 0.25 was allowed and predicting no change gives 0.44. That supports a large change's direction, and not its size. The other quantities are unchecked.", "limits": "There is no silicon channel, gate metal or fixed charge, and the layer was put at the interface by hand. The potentials have no explicit long-range electrostatics. PET-MAD's energies favour large dipoles more than r²SCAN's do, so it probably exaggerates differences between layers. The slab's free faces can set its gap. The melt's height is fixed by an assumed volume for each oxide, which the added thickness mostly repeats.", "note": "This is one small glass. Its step scatters from glass to glass by 0.6 to 1.2 V, depending on the layer, so only the mean of many is a prediction. A state's shares are as the DFT code divides it among the atoms, and another division would give other shares.", "zero_of_the_shifts": "The blank only adds HfO₂ to HfO₂, which should shift nothing, yet its vacuum step lies 0.26 ± 0.05 V from that of the stack with no layer, for an unknown cause. So the zero of these shifts is unsure by about that much, and those from the blank were mostly more negative than the measured ones.", "threshold_shift_of_all_cells_V": {"mean": -0.267, "standard_error": 0.081, "cells": 128, "mean_from_the_stack_with_no_layer": -0.003}, "r2SCAN": {"vacuum_step_hafnia_less_silica_eV": -1.479, "slab_gap_eV": 3.462, "highest_filled_state_shares": {"O": 0.94, "Si": 0.05, "Hf": 0.0, "Mg": 0.01, "Ta": 0.0}, "lowest_empty_state_shares": {"O": 0.34, "Si": 0.01, "Hf": 0.08, "Mg": 0.0, "Ta": 0.57}, "threshold_shift_V": -0.426, "largest_force_left_eV_per_angstrom": 0.088, "dopants": {"Mg": {"effective_coordination_number": 4.29, "oxygen_bond_angstrom": 2.049, "share_of_its_oxygens_on_Si": 0.71, "share_of_its_oxygens_on_Hf": 0.43}, "Ta": {"effective_coordination_number": 5.29, "oxygen_bond_angstrom": 1.941, "share_of_its_oxygens_on_Si": 0.5, "share_of_its_oxygens_on_Hf": 0.4}}, "Si_O_Si_bridges": 40, "oxygens_on_one_Si": 16, "O_O_bonds": 0}, "structure_from_the_learned_potentials": {"cell_angstrom": [10.5, 10.5, 29.0], "elements": "O O O O O Si O Si O O O O Si O Si O Si O Si O O O O Si O Si Si Si O Si O O O Si O Si Si O Si Si O O Si O O Si O Si O O O O O O O Si Si O O O O Si O O O O O O Si O O Si O Hf O O O O Hf Hf O O Hf O O Hf O O Hf O Hf O O O O O Hf O Hf O O O O O O O Hf O O O Hf Hf Hf O O Hf O Hf Hf O O O Hf Hf Hf O O O O O O Hf Hf Hf O O Hf O O O O O O Hf O O Mg O O O Mg O Mg O O Mg Mg O Ta O Ta Mg O", "tags": "0001011101010110011000000001011011100000001011011100110001011111101111011222212112112211212122221211222212212112211212122211112221121112111112121111111111111111111", "positions_angstrom": [[1.98, 3.914, 8.243], [7.871, 2.614, 8.361], [5.545, 5.747, 6.865], [4.869, 7.971, 10.507], [4.013, 0.08, 6.285], [1.903, 0.549, 14.724], [3.79, 5.266, 10.534], [2.353, 5.619, 11.147], [9.98, 6.447, 5.483], [7.31, 3.271, 13.136], [4.756, 4.007, 8.633], [7.005, 9.508, 10.379], [0.583, 4.335, 8.973], [9.488, 9.625, 11.665], [6.854, 0.773, 14.035], [0.914, 9.46, 9.223], [7.845, 2.907, 6.746], [1.905, 1.473, 16.024], [1.928, 0.111, 9.838], [8.814, 4.104, 6.225], [8.344, 1.584, 5.911], [6.611, 7.559, 8.542], [1.002, 4.284, 5.83], [5.262, 9.753, 6.901], [1.362, 9.98, 6.709], [8.335, 0.04, 6.433], [10.143, 5.045, 6.324], [8.75, 5.93, 14.603], [5.351, 8.254, 6.278], [3.313, 4.86, 13.819], [3.98, 8.788, 12.855], [2.798, 0.661, 8.537], [10.04, 2.653, 12.644], [8.157, 10.331, 11.222], [2.124, 1.324, 13.304], [9.176, 7.733, 6.122], [5.084, 4.227, 7.063], [10.095, 8.07, 7.419], [2.203, 3.553, 6.655], [0.196, 9.522, 7.774], [6.27, 3.27, 6.495], [4.989, 9.603, 8.488], [5.759, 3.111, 12.675], [9.394, 0.018, 7.688], [8.505, 1.183, 10.368], [4.302, 3.74, 10.175], [2.123, 1.965, 6.35], [3.556, 8.367, 11.334], [6.265, 9.851, 14.615], [5.641, 3.321, 11.08], [6.756, 10.362, 6.772], [8.835, 9.25, 5.504], [7.558, 0.422, 12.641], [5.242, 2.247, 16.274], [10.26, 2.956, 9.146], [2.582, 0.539, 6.937], [6.294, 7.138, 6.995], [3.024, 9.849, 10.859], [7.734, 7.048, 6.314], [2.394, 7.235, 11.331], [8.5, 3.782, 10.843], [8.795, 3.683, 12.463], [7.517, 7.094, 14.805], [2.228, 4.741, 12.551], [1.105, 1.062, 10.813], [10.331, 5.324, 7.926], [3.199, 2.73, 10.707], [1.029, 5.08, 10.353], [8.756, 2.617, 9.713], [8.971, 5.167, 13.171], [3.7, 4.014, 6.247], [5.918, 8.691, 9.495], [10.013, 6.904, 14.907], [1.734, 7.321, 21.989], [5.231, 0.638, 23.517], [10.483, 0.951, 21.69], [5.23, 3.445, 23.454], [8.852, 4.685, 18.969], [8.734, 2.071, 21.984], [5.227, 1.135, 17.945], [3.533, 10.415, 17.829], [1.731, 0.638, 23.512], [3.397, 3.755, 19.392], [5.379, 10.096, 19.578], [5.235, 8.698, 23.463], [5.234, 7.322, 21.993], [7.323, 2.087, 17.863], [1.68, 10.005, 19.559], [3.484, 9.986, 23.088], [1.63, 7.46, 19.795], [10.485, 9.988, 23.086], [7.001, 7.467, 17.656], [3.483, 0.952, 21.696], [8.734, 5.885, 23.514], [5.228, 5.884, 23.516], [6.987, 8.73, 21.511], [1.698, 0.977, 18.114], [10.483, 6.204, 21.694], [8.702, 0.628, 17.288], [5.4, 7.548, 19.839], [1.732, 5.884, 23.51], [3.483, 6.205, 21.694], [1.73, 3.445, 23.449], [6.982, 6.206, 21.701], [3.306, 2.383, 17.988], [3.476, 3.474, 21.499], [10.48, 4.734, 23.079], [3.248, 10.092, 14.791], [10.483, 8.725, 21.508], [6.567, 4.747, 17.641], [10.319, 3.39, 19.385], [3.479, 4.735, 23.08], [5.232, 2.07, 21.987], [8.669, 2.37, 19.99], [5.184, 4.847, 19.767], [6.984, 9.988, 23.092], [5.272, 2.329, 19.67], [1.732, 2.07, 21.981], [7.03, 8.871, 19.332], [1.736, 8.696, 23.458], [8.732, 3.446, 23.453], [10.478, 3.476, 21.496], [1.906, 6.452, 18.077], [5.227, 6.172, 18.293], [10.435, 8.778, 19.298], [6.68, 10.043, 17.364], [6.981, 3.479, 21.501], [6.983, 0.956, 21.703], [8.735, 8.697, 23.466], [1.458, 4.753, 19.089], [8.734, 10.082, 19.015], [6.981, 4.735, 23.085], [7.044, 3.565, 19.351], [3.598, 9.107, 19.413], [8.735, 7.686, 19.866], [8.738, 0.639, 23.514], [0.13, 8.528, 15.838], [1.669, 2.277, 19.838], [0.063, 7.354, 17.664], [3.582, 7.583, 18.114], [10.278, 1.98, 17.876], [3.492, 8.728, 21.506], [2.091, 7.779, 15.828], [8.734, 7.324, 21.994], [0.608, 10.073, 14.512], [5.026, 7.879, 15.88], [0.021, 0.567, 12.427], [2.684, 4.284, 15.123], [3.553, 5.119, 17.782], [8.704, 9.322, 16.011], [3.413, 2.886, 16.112], [3.627, 6.452, 13.911], [3.827, 0.352, 12.816], [0.268, 9.971, 17.412], [4.731, 4.11, 13.43], [1.597, 2.714, 11.845], [7.025, 3.236, 16.137], [7.742, 1.447, 15.224], [6.915, 8.563, 15.882], [8.449, 4.858, 15.778], [3.596, 8.139, 14.76], [8.328, 5.845, 17.524], [5.447, 1.57, 13.336]]}, "structure_after_r2SCAN": {"cell_angstrom": [10.5, 10.5, 29.0], "elements": "O O O O O Si O Si O O O O Si O Si O Si O Si O O O O Si O Si Si Si O Si O O O Si O Si Si O Si Si O O Si O O Si O Si O O O O O O O Si Si O O O O Si O O O O O O Si O O Si O Hf O O O O Hf Hf O O Hf O O Hf O O Hf O Hf O O O O O Hf O Hf O O O O O O O Hf O O O Hf Hf Hf O O Hf O Hf Hf O O O Hf Hf Hf O O O O O O Hf Hf Hf O O Hf O O O O O O Hf O O Mg O O O Mg O Mg O O Mg Mg O Ta O Ta Mg O", "tags": "0001011101010110011000000001011011100000001011011100110001011111101111011222212112112211212122221211222212212112211212122211112221121112111112121111111111111111111", "positions_angstrom": [[1.98, 3.914, 8.243], [7.871, 2.614, 8.361], [5.545, 5.747, 6.865], [4.815, 7.93, 10.439], [4.013, 0.08, 6.285], [1.862, 0.578, 14.546], [3.734, 5.281, 10.495], [2.308, 5.644, 11.118], [9.98, 6.447, 5.483], [7.257, 3.304, 13.138], [4.756, 4.007, 8.633], [6.947, 9.497, 10.381], [0.583, 4.335, 8.973], [9.46, 9.546, 11.606], [6.802, 0.753, 13.905], [0.914, 9.46, 9.223], [7.845, 2.907, 6.746], [1.803, 1.492, 15.845], [1.908, 0.126, 9.819], [8.814, 4.104, 6.225], [8.344, 1.584, 5.911], [6.611, 7.559, 8.542], [1.002, 4.284, 5.83], [5.262, 9.753, 6.901], [1.362, 9.98, 6.709], [8.335, 0.04, 6.433], [10.143, 5.045, 6.324], [8.693, 5.954, 14.417], [5.351, 8.254, 6.278], [3.258, 4.887, 13.763], [3.992, 8.793, 12.763], [2.798, 0.661, 8.537], [9.992, 2.659, 12.602], [8.154, 10.286, 11.157], [2.174, 1.417, 13.198], [9.176, 7.733, 6.122], [5.084, 4.227, 7.063], [10.095, 8.07, 7.419], [2.203, 3.553, 6.655], [0.196, 9.522, 7.774], [6.27, 3.27, 6.495], [4.989, 9.603, 8.488], [5.715, 3.133, 12.64], [9.394, 0.018, 7.688], [8.556, 1.116, 10.293], [4.272, 3.758, 10.157], [2.123, 1.965, 6.35], [3.522, 8.366, 11.267], [6.171, 9.833, 14.423], [5.616, 3.393, 11.063], [6.756, 10.362, 6.772], [8.835, 9.25, 5.504], [7.595, 0.466, 12.552], [5.155, 2.223, 16.029], [10.26, 2.956, 9.146], [2.582, 0.539, 6.937], [6.294, 7.138, 6.995], [3.016, 9.868, 10.824], [7.734, 7.048, 6.314], [2.333, 7.263, 11.282], [8.424, 3.719, 10.804], [8.742, 3.675, 12.409], [7.437, 7.079, 14.618], [2.181, 4.759, 12.505], [1.07, 1.061, 10.791], [10.331, 5.324, 7.926], [3.186, 2.728, 10.688], [0.984, 5.088, 10.348], [8.763, 2.578, 9.689], [8.913, 5.201, 12.988], [3.7, 4.014, 6.247], [5.895, 8.671, 9.482], [9.949, 6.946, 14.666], [1.612, 7.304, 21.732], [5.109, 0.622, 23.26], [10.361, 0.935, 21.434], [5.108, 3.429, 23.198], [8.731, 4.678, 18.755], [8.612, 2.054, 21.727], [5.122, 1.123, 17.713], [3.424, 10.399, 17.595], [1.609, 0.622, 23.255], [3.293, 3.748, 19.145], [5.269, 10.096, 19.338], [5.113, 8.682, 23.206], [5.113, 7.306, 21.737], [7.205, 2.085, 17.644], [1.57, 9.978, 19.322], [3.362, 9.97, 22.832], [1.495, 7.418, 19.55], [10.363, 9.972, 22.83], [6.947, 7.461, 17.442], [3.361, 0.936, 21.44], [8.612, 5.869, 23.257], [5.107, 5.868, 23.26], [6.866, 8.714, 21.255], [1.594, 0.965, 17.898], [10.361, 6.188, 21.438], [8.61, 0.651, 17.05], [5.283, 7.552, 19.582], [1.61, 5.868, 23.253], [3.361, 6.189, 21.437], [1.608, 3.429, 23.193], [6.861, 6.19, 21.445], [3.229, 2.364, 17.764], [3.355, 3.458, 21.243], [10.359, 4.718, 22.822], [3.182, 10.103, 14.647], [10.361, 8.709, 21.252], [6.461, 4.744, 17.389], [10.199, 3.381, 19.139], [3.358, 4.718, 22.824], [5.11, 2.054, 21.731], [8.554, 2.352, 19.737], [5.086, 4.85, 19.529], [6.863, 9.972, 22.836], [5.162, 2.325, 19.431], [1.61, 2.054, 21.724], [6.931, 8.876, 19.094], [1.615, 8.68, 23.201], [8.61, 3.43, 23.196], [10.356, 3.46, 21.239], [1.78, 6.428, 17.832], [5.117, 6.167, 18.053], [10.318, 8.762, 19.048], [6.584, 10.024, 17.146], [6.86, 3.463, 21.245], [6.862, 0.939, 21.446], [8.613, 8.681, 23.209], [1.331, 4.722, 18.816], [8.636, 10.062, 18.771], [6.86, 4.719, 22.829], [6.934, 3.557, 19.111], [3.495, 9.091, 19.166], [8.625, 7.669, 19.619], [8.616, 0.623, 23.257], [0.052, 8.562, 15.593], [1.551, 2.263, 19.588], [-0.042, 7.37, 17.404], [3.444, 7.567, 17.88], [10.165, 1.983, 17.628], [3.37, 8.712, 21.25], [1.995, 7.798, 15.586], [8.613, 7.308, 21.738], [0.551, 10.136, 14.268], [4.969, 7.865, 15.768], [-0.062, 0.54, 12.364], [2.578, 4.37, 15.068], [3.452, 5.115, 17.572], [8.627, 9.326, 15.771], [3.324, 2.866, 15.889], [3.647, 6.46, 13.786], [3.803, 0.387, 12.652], [0.176, 9.979, 17.172], [4.656, 4.065, 13.439], [1.545, 2.734, 11.792], [6.933, 3.258, 15.923], [7.692, 1.404, 15.107], [6.851, 8.551, 15.694], [8.424, 4.877, 15.592], [3.56, 8.157, 14.627], [8.234, 5.851, 17.322], [5.432, 1.557, 13.197]]}, "run_times": ["melt and quench of 2 cells with the learned potential PET-MAD, 64 runs (163 atoms): 2,509 to 5,820 s each on 4 vCPUs (AMD EPYC, Intel Xeon).", "r²SCAN relaxation, 128 runs (163 atoms): 96 to 949 s each on 16 vCPUs (AMD EPYC, Intel Xeon).", "HSE06 single point, 4 runs (163 atoms): 372 to 1,101 s each on 16 vCPUs (AMD EPYC, Intel Xeon)."]}